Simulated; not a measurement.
{"what": "The passage of one Pb atom through monolayer GaSe with one Se vacancy in the upper face.", "series": ["Metals through monolayer GaSe with one Se vacancy in the upper face (the metal changes)", "Pb through openings in monolayer GaSe (the opening changes)", "Pb through sheets with one chalcogen vacancy in the upper face (the sheet changes)"], "method": "Plane-wave PAW DFT in our DFT code, with a smooth cutoff about 450 eV, Gaussian smearing of 0.01 eV, a dipole correction and a search for lower electronic states at each minimum and top. Structures, and every value that names no other method, are from r²SCAN+rVV10 on Γ alone, at its own lattice constant. The values of HSE06+rVV10, rev-vdW-DF2, RPBE are single points at those structures, and not their own minima or saddles. HSE06's rVV10 has our DFT code's own fitted damping. RPBE has no dispersion. Each value under energies includes the change that r²SCAN+rVV10 gave on a Γ-centred 3×3 k-mesh. The periodic cell is neutral, with one guest, and the sheet free-standing, with no substrate, metal film or field. Energies are static, with no zero-point or thermal terms, and with collinear spin and no spin–orbit coupling.", "search": "The learned potential PET-MAD-S 1.6 proposed the structures: it dropped the atom on up to ten spots of each face (or of one, where they're alike) and put it at 16 random places in the sheet, all within 2.8 Å of the defect's middle, and relaxed 14 ways through, of which 3 had their minima relaxed in DFT. The minima and tops given here were then relaxed in r²SCAN+rVV10, with every atom free and the cell fixed, the tops by a climbing elastic band. The atom was also dropped into the widest channel in r²SCAN+rVV10 itself. The path is the lowest over all those hops, which may be joined through copies by symmetry. Hops that looked far lower than the highest weren't climbed. No path was tried on which the atom stays behind in place of one of the sheet's, so a lower route may exist.", "lab_check": "The barriers are unchecked, as we found no measured one for a metal's passage through a known opening. Against related measurements, mostly on supported sheets or bulk crystals, r²SCAN+rVV10 missed two of our marks. Taking a top under the free atom's energy plus 0.3 eV as passable, it gave 4 of 5 reported outcomes (3 of them inferred with DFT's help), but not the only one that was blocked, Au at bilayer silica. For K on graphene it gave a binding 46% (0.46 eV) stronger, and a height just over 7% lower, than those on graphite, against marks of 25% and 7%. It met our marks on 6 bond lengths in graphene's holes (1.2% off on average; 4 are EXAFS fits of N-doped carbon powders) and on adatoms' sites and magnetism (5 of 6 right, but not Co's site).", "known_errors": "The search can miss a lower path or minimum. A second one, with other random starts and twice the effort, moved 5 of 58 random cases' barriers by over 0.1 eV: one down by 0.4 eV (53%), and four up by 8 to 14%. Another learned potential led DFT to a barrier over 0.1 eV lower in 2 of 27 (by 4 to 5%), and to such a deeper minimum in 1 of 28 (by 7% of its binding). Cells about twice as large moved 10 barriers by 0.05 eV on average (1.5% of their mean, but 45% of the smallest), and their binding energies by up to 7%, though the cases that depend most on the k-mesh weren't among them. In 4 cases VASP, on the same structures, differed by up to 0.02 eV in the barrier (at most 8%) and up to 0.13 eV in the binding energy (29% of that one).", "definitions": "A minimum counts if the guest has pulled none of the sheet's atoms from its place and lies within 3.6 Å of the defect's axis, or else only where no other was found. A landing is the lowest such one that an atom dropped from that side relaxed into, which can lie within the sheet, or at which the proposed paths stopped at over 2.9 Å from the middle on that side, if the way from there has the same top. A barrier is the path's top over that landing, so it leaves out the energy to get away again afterwards. The binding energy is the free atom's and the empty sheet's, less that of the deepest minimum that counts, which needn't lie on the path. A height is over the sheet's middle plane, as that lies about the atom. The solid metal is fcc Pb. An atom is out of its place if it has lost over half of its bonds or, except at a landing, if the guest has taken its site. Such exchanges weren't searched for, and can lie much deeper.", "doubts": ["Some of these results are doubtful; see the notes after them."], "empty_sheet": {"cell": "Ga32Se31", "unstrained_lattice_constant_A": 3.751, "faces_are_alike": false, "widest_straight_channel_radius_to_the_nuclei_A": 2.03, "cell_moment_muB": {"r²SCAN+rVV10": 0.0, "HSE06+rVV10": 0.0, "rev-vdW-DF2": 0.0, "RPBE": 0.0}, "highest_filled_and_lowest_empty_level_from_the_upper_vacuum_eV": {"r²SCAN+rVV10": [-5.81, -3.96], "HSE06+rVV10": [-6.02, -3.8]}, "about": "This is the lowest form that was found from starts near the plain cut. One whose atoms have hopped to other sites could be lower.", "largest_move_as_the_opening_relaxed_A": 0.32}, "free_atom_moment_muB": {"r²SCAN+rVV10": 2.0, "HSE06+rVV10": 2.0, "rev-vdW-DF2": 2.0, "RPBE": 2.0}, "outcome": "On the way from below the atom meets a trap, out of which it has to climb about 2.1 eV in r²SCAN+rVV10, more than the barrier from that side. In r²SCAN+rVV10 the cell's moment is 2 μB at the upper landing and 0 at the top, so the barrier assumes that the spin changes freely on the way.", "energies": {"barrier_from_above_eV": {"r²SCAN+rVV10": 2.75, "HSE06+rVV10": 2.55, "rev-vdW-DF2": 1.99, "RPBE": 2.22}, "barrier_from_below_eV": {"r²SCAN+rVV10": 1.29, "HSE06+rVV10": 1.08, "rev-vdW-DF2": 0.85, "RPBE": 1.2}, "binding_energy_eV": {"r²SCAN+rVV10": 2.7, "HSE06+rVV10": 2.75, "rev-vdW-DF2": 2.45, "RPBE": 1.71}, "top_over_the_free_atom_eV": {"r²SCAN+rVV10": 0.05, "HSE06+rVV10": -0.21, "rev-vdW-DF2": -0.45, "RPBE": 0.51}, "deepest_minimum_over_the_solid_metal_eV": {"r²SCAN+rVV10": 0.4}, "top_over_the_solid_metal_eV": {"r²SCAN+rVV10": 3.15}, "deepest_minimum_over_an_adatom_on_the_perfect_sheet_eV": {"r²SCAN+rVV10": -1.92, "HSE06+rVV10": -1.95, "rev-vdW-DF2": -1.59, "RPBE": -1.34}, "top_over_an_adatom_on_the_perfect_sheet_eV": {"r²SCAN+rVV10": 0.83, "HSE06+rVV10": 0.6, "rev-vdW-DF2": 0.4, "RPBE": 0.88}}, "agreement": {"barrier_from_above": "The 4 functionals span 0.76 eV (28% of r²SCAN+rVV10's value), and agree on the sign.", "binding_energy": "The 4 functionals span 1.04 eV (39% of r²SCAN+rVV10's value), and agree on the sign.", "top_over_the_free_atom": "The 4 functionals span 0.96 eV, and differ in sign."}, "rates": {"about": "log₁₀ of the passages a second of an atom at the upper landing, by Arrhenius's law with an assumed, and not calculated, attempt frequency of 10¹³ per second. It leaves out getting away on the far side, and the atom's leaving by easier ways.", "at_100_C": {"r²SCAN+rVV10": -24.1, "HSE06+rVV10": -21.4, "rev-vdW-DF2": -13.9, "RPBE": -17.0, "spread_in_decades": 10.3}, "at_400_C": {"r²SCAN+rVV10": -7.6, "HSE06+rVV10": -6.1, "rev-vdW-DF2": -1.9, "RPBE": -3.6, "spread_in_decades": 5.7}}, "landing_from_above": {"height_A": 3.3, "nearest_neighbours_A": {"Ga": [2.89, 2.89, 2.89]}, "guest_hirshfeld_moment_muB": 0.71, "guest_bader_charge_e": 0.21, "largest_move_of_a_sheet_atom_A": 0.2, "cell_moment_muB": {"r²SCAN+rVV10": 2.0, "HSE06+rVV10": 2.0, "rev-vdW-DF2": 2.0, "RPBE": 2.0}, "highest_filled_and_lowest_empty_level_from_the_upper_vacuum_eV": {"r²SCAN+rVV10": [-5.29, -4.49], "HSE06+rVV10": [-5.49, -4.4]}}, "landing_from_below": {"height_A": -4.54, "nearest_neighbours_A": {"Se": [2.86, 2.87]}, "guest_hirshfeld_moment_muB": 0.76, "guest_bader_charge_e": 0.59, "largest_move_of_a_sheet_atom_A": 0.54, "cell_moment_muB": {"r²SCAN+rVV10": 0.0, "HSE06+rVV10": 0.0, "rev-vdW-DF2": 0.0, "RPBE": 0.0}, "highest_filled_and_lowest_empty_level_from_the_upper_vacuum_eV": {"r²SCAN+rVV10": [-4.97, -4.43], "HSE06+rVV10": [-5.12, -4.33]}}, "top_of_the_path": {"height_A": -0.19, "nearest_neighbours_A": {"Ga": [2.71], "Se": [2.77]}, "guest_hirshfeld_moment_muB": 0.0, "guest_bader_charge_e": 0.63, "sheet_bonds_opened": ["Ga–Se from 2.46 to 4.82 Å", "Ga–Ga from 2.46 to 4.08 Å"], "largest_move_of_a_sheet_atom_A": 2.24, "cell_moment_muB": {"r²SCAN+rVV10": 0.0, "HSE06+rVV10": 0.0, "rev-vdW-DF2": 0.0, "RPBE": 0.0}, "highest_filled_and_lowest_empty_level_from_the_upper_vacuum_eV": {"r²SCAN+rVV10": [-5.37, -4.43], "HSE06+rVV10": [-5.51, -4.34]}, "energy_of_bending_the_sheet_alone_eV": 4.28}, "path": {"about": "From above to below, in r²SCAN+rVV10, without the finer mesh. Energies count from the landing from above, and the images' include the smearing's entropy.", "steps": [{"minimum_eV": 0.0, "height_A": 3.3, "nearest_neighbours_A": {"Ga": [2.89, 2.89, 2.89]}}, {"hop": "climbed", "top_eV": 2.57, "images_height_A": [3.3, 2.28, 1.62, 1.3, 1.03, 0.66, 0.5, -0.19, -1.1], "images_eV": [0.0, 0.58, 0.48, 0.76, 1.08, 1.97, 2.29, 2.57, 1.78], "images_cell_moment_muB": [2.0, 2.0, 0.0, 0.0, 0.0, 0.0, 0.0, 0.0, 0.0], "its_dips_relaxed": [{"minimum_eV": 0.34, "height_A": 0.82, "nearest_neighbours_A": {"Ga": [2.59, 2.59, 2.59]}}]}, {"minimum_eV": 1.78, "height_A": -1.1, "nearest_neighbours_A": {"Ga": [2.76], "Se": [2.77, 2.77, 2.77]}}, {"hop": "climbed", "top_eV": 1.88, "images_height_A": [-1.1, -1.08, -1.24, -0.88, -0.74, -0.84], "images_eV": [1.78, 1.82, 1.88, 1.22, 1.41, 0.7], "images_cell_moment_muB": [0, 0, 0, 0, 0, 0], "its_dips_relaxed": [{"minimum_eV": 1.04, "height_A": -0.75, "nearest_neighbours_A": {"Se": [2.77, 2.77, 2.79]}}]}, {"minimum_eV": 0.7, "height_A": -0.84, "nearest_neighbours_A": {"Se": [2.72, 2.75, 2.75]}}, {"hop": "climbed", "top_eV": 1.8, "images_height_A": [-0.84, -0.94, -1.16, -1.6, -2.38, -3.55, -3.54, -3.63], "images_eV": [0.7, 0.87, 0.88, 1.35, 1.8, 0.84, 0.54, 0.68], "images_cell_moment_muB": [0, 0, 0, 0, 0, 0, 0, 0], "its_dips_relaxed": [{"minimum_eV": 0.52, "height_A": -3.54, "nearest_neighbours_A": {"Se": [2.78, 2.79, 2.8]}}]}, {"minimum_eV": 0.68, "height_A": -3.63, "nearest_neighbours_A": {"Se": [2.77, 2.78, 2.81]}}, {"hop": "climbed", "top_eV": 1.89, "images_height_A": [-3.63, -3.59, -3.62, -3.86, -4.17, -4.4], "images_eV": [0.68, 0.6, 1.3, 1.89, 1.56, 1.36], "images_cell_moment_muB": [0, 0, 0, 0, 0, 0], "its_dips_relaxed": [{"minimum_eV": 0.52, "height_A": -3.55, "nearest_neighbours_A": {"Se": [2.77, 2.79, 2.8]}}]}, {"minimum_eV": 1.36, "height_A": -4.4, "nearest_neighbours_A": {"Se": [2.79, 2.83, 2.87]}}, {"hop": "climbed", "top_eV": 1.6, "images_height_A": [-4.4, -4.5, -4.62, -4.59, -4.54], "images_eV": [1.36, 1.6, 1.38, 1.38, 1.31], "images_cell_moment_muB": [0.0, 0.0, 0.0, 0.0, 0.0]}, {"minimum_eV": 1.31, "height_A": -4.54, "nearest_neighbours_A": {"Se": [2.86, 2.87]}}], "crosses_this_far_from_the_axis_A": 1.2, "higher_paths_tops_eV": [2.81, 3.07]}, "structures": {"about": "Cartesian positions in Å, from r²SCAN+rVV10, of the guest and of 24 of the sheet's atoms about its way.", "cell": [[15.003, 0.0, 0.0], [-7.501, 12.993, 0.0], [0.0, 0.0, 19.0]], "empty": ["Ga -1.61 0.93 1.16", "Ga -1.81 1.04 -1.29", "Se 0.00 0.00 -2.59", "Se -1.82 3.13 2.33", "Se -1.87 3.25 -2.37", "Ga 0.00 -1.85 1.16", "Ga 0.00 -2.09 -1.29", "Se 1.80 -3.14 2.33", "Se 1.88 -3.25 -2.37", "Ga 1.61 0.93 1.16", "Ga 1.81 1.04 -1.29", "Se 3.62 0.01 2.33", "Se 3.75 -0.01 -2.37", "Ga 0.00 4.33 1.22", "Se 1.82 3.13 2.33", "Se 1.87 3.25 -2.37", "Ga 3.75 -2.16 1.22", "Ga 3.76 -2.17 -1.21", "Se -3.62 0.01 2.33", "Se -3.75 -0.01 -2.37", "Ga -3.75 -2.16 1.22", "Ga -3.76 -2.17 -1.21", "Se -1.80 -3.14 2.33", "Se -1.88 -3.25 -2.37"], "landing_from_above": ["Pb 0.00 0.00 3.27", "Ga -1.77 1.02 1.22", "Ga -1.85 1.07 -1.22", "Se 0.00 0.00 -2.43", "Se -1.87 3.23 2.35", "Se -1.87 3.25 -2.37", "Ga 0.00 -2.04 1.22", "Ga 0.00 -2.14 -1.22", "Se 1.87 -3.24 2.36", "Se 1.88 -3.25 -2.37", "Ga 1.77 1.02 1.22", "Ga 1.85 1.07 -1.22", "Se 3.74 0.00 2.36", "Se 3.75 0.00 -2.37", "Ga 0.00 4.34 1.22", "Se 1.87 3.23 2.36", "Se 1.87 3.25 -2.37", "Ga 3.76 -2.17 1.21", "Ga 3.76 -2.17 -1.21", "Se -3.74 0.00 2.36", "Se -3.75 0.00 -2.37", "Ga -3.76 -2.17 1.21", "Ga -3.76 -2.17 -1.21", "Se -1.87 -3.24 2.36", "Se -1.88 -3.25 -2.37"], "landing_from_below": ["Pb 0.97 -1.77 -4.50", "Ga -1.76 0.76 1.18", "Ga -1.98 1.09 -1.28", "Se 0.02 0.06 -2.52", "Se -1.84 3.04 2.26", "Se -1.89 3.26 -2.44", "Ga -0.02 -1.34 1.31", "Ga -0.10 -2.01 -1.05", "Se 1.80 -3.09 2.30", "Se 1.85 -3.18 -2.16", "Ga 1.77 0.76 1.20", "Ga 1.94 1.08 -1.26", "Se 3.79 -0.01 2.41", "Se 3.81 -0.02 -2.44", "Ga 0.00 4.22 1.17", "Se 1.83 3.05 2.28", "Se 1.90 3.26 -2.41", "Ga 3.79 -2.17 1.28", "Ga 3.86 -2.10 -1.15", "Se -3.79 -0.01 2.38", "Se -3.81 -0.04 -2.45", "Ga -3.77 -2.18 1.25", "Ga -3.79 -2.16 -1.18", "Se -1.79 -3.07 2.34", "Se -1.86 -3.20 -2.31"], "top_of_the_path": ["Pb 0.00 -1.23 -0.18", "Ga -1.72 1.09 1.01", "Ga -1.90 1.21 -1.46", "Se 0.00 0.15 -2.58", "Se -1.81 3.19 2.26", "Se -1.90 3.38 -2.53", "Ga 0.00 -1.63 3.34", "Ga 0.00 -3.93 -0.02", "Se 1.90 -3.24 2.25", "Se 1.82 -3.19 -2.18", "Ga 1.72 1.09 1.01", "Ga 1.90 1.21 -1.46", "Se 3.59 0.05 2.28", "Se 3.77 0.00 -2.47", "Ga 0.00 4.37 1.11", "Se 1.81 3.19 2.26", "Se 1.90 3.39 -2.53", "Ga 3.79 -2.14 1.19", "Ga 3.77 -2.16 -1.24", "Se -3.60 0.05 2.28", "Se -3.77 0.00 -2.47", "Ga -3.79 -2.14 1.19", "Ga -3.77 -2.16 -1.24", "Se -1.90 -3.24 2.24", "Se -1.82 -3.19 -2.18"]}, "notes_on_the_results": {"doubts": ["The finer k-mesh moved r²SCAN+rVV10's binding energy from 2.43 to 2.70 eV, so it probably depends on the cell's size too."]}, "run_times": ["relaxation with r²SCAN+rVV10 in our DFT code (4 atoms): 10 s on 8 vCPUs (AMD EPYC).", "starting structures, relaxed by the learned potential PET-MAD-S 1.6 (63 atoms): 33 s on 4 vCPUs (AMD EPYC).", "r²SCAN+rVV10 relaxations in our DFT code, with searches for lower electronic states, 31 runs (63 to 64 atoms): 45 to 516 s each on 16 vCPUs (AMD EPYC, AMD EPYC 9755, Intel Xeon).", "a search for resting places and paths, by the learned potential PET-MAD-S 1.6 (64 atoms): 1,854 s on 8 vCPUs (AMD EPYC).", "r²SCAN+rVV10 climbing elastic band in our DFT code, with a search for lower electronic states at its top, 9 runs (64 atoms): 461 to 2,493 s each on 16 vCPUs (AMD EPYC, Intel Xeon).", "single points in our DFT code, with searches for lower electronic states, by r²SCAN+rVV10, rev-vdW-DF2, RPBE, 5 runs (1 to 64 atoms): 216 to 828 s each on 16 vCPUs (AMD EPYC, Intel Xeon, Intel Xeon 6975P-C, Intel Xeon Platinum 8488C).", "HSE06+rVV10 single point in our DFT code, started from r²SCAN+rVV10's, with searches for lower electronic states, 3 runs (64 atoms): 23 to 35 s each on one H100.", "single points in our DFT code, with searches for lower electronic states, by r²SCAN+rVV10 (63 atoms): 166 s on 16 vCPUs (Intel Xeon).", "HSE06+rVV10 single point in our DFT code, started from r²SCAN+rVV10's, with searches for lower electronic states, 2 runs (1 to 63 atoms): 20 to 31 s each on one H200.", "r²SCAN+rVV10 relaxation of the solid metal in our DFT code (1 atoms): 16 s on 8 vCPUs (AMD EPYC)."]}